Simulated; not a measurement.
{"formula": "IrS2", "space_group": "C2/m", "property": "relaxed structure and formation energy", "method": {"name": "r²SCAN", "program": "dft", "known_error": "On compounds other than oxides and halides in our tests, it missed measured formation enthalpies by 0.06 eV per atom and volumes by 1.6% on average. Its competing phases and elements may have used any of our builds. Put on one zero, their energies agreed within 0.13 meV per atom in nine of ten, but about one magnetic run in fifty ended in another state."}, "notes": ["The values with spin–orbit coupling rest on a further run, with no atom moved. All the others leave it out.", "The hull is built from a list of measured and predicted phases of these elements, in the same method. Most of those were relaxed by a learned potential and then loosely by DFT, which in a few left the potential's cell as it was.", "In our tests the cohesive energies of 22 transition metals missed by 0.4 eV per atom on average, and a compound carries its elements' errors in proportion.", "The states at the Fermi level are averaged over about 0.1 eV.", "A label such as Ir1 counts that element's sites, in the structure's order.", "The formation energy is relative to fcc Ir and orthorhombic S₈."], "values": {"formation_energy_eV_per_atom": -0.471, "energy_above_hull_meV_per_atom": 49, "cohesive_energy_eV_per_atom": 4.82, "band_gap_eV": 0.0, "states_at_fermi_level_per_eV_per_atom": 0.35, "unenhanced_sommerfeld_coefficient_mJ_per_K2_per_mol_of_atoms": 0.83, "density_g_per_cm3": 8.52, "volume_Å3_per_atom": 16.65, "magnetic_order": "none", "formation_energy_with_spin_orbit_eV_per_atom": -0.47, "band_gap_with_spin_orbit_eV": 0.0, "states_at_fermi_level_with_spin_orbit_per_eV_per_atom": 0.36, "dimensions_of_bonding": 3, "is_polar": false, "nearest_neighbours_Å": {"Ir–S": 2.3}, "neighbours": {"Ir1": "6 S (2 at 2.36 and 4 at 2.37 Å) [IrS₆ octahedron, angles 82 to 98°]", "Ir2": "6 S at 2.30 to 2.41 Å [IrS₆ octahedron, angles 80 to 100°]", "S1": "3 Ir (2 at 2.34 and 1 at 2.36 Å) and 1 S at 2.82 Å", "S2": "3 Ir (2 at 2.38 and 1 at 2.41 Å) and 1 S at 2.82 Å", "S3": "3 Ir (1 at 2.30 and 2 at 2.37 Å) and 1 S at 2.53 Å"}, "shortest_distances_of_other_pairs_Å": {"Ir–Ir": 3.58}, "lowest_mixture_of_other_formulas": [{"formula": "Ir3S8", "space_group": "R-3", "share_of_atoms": 0.524, "formation_energy_eV_per_atom": -0.439, "structure_is_from": "the Materials Project"}, {"formula": "Ir2S3", "space_group": "Pbcn", "share_of_atoms": 0.476, "formation_energy_eV_per_atom": -0.505, "structure_is_from": "the Materials Project"}], "energy_above_that_mixture_meV_per_atom": -1}, "measured": ["Measured on IrS2 (Pnma): cohesive energy 4.77 eV per atom.", "Measured on IrS2 (Pnma): density 8.43 g/cm³ (298 K).", "Measured on IrS2 (orthorhombic, Pnma): formation enthalpy -133.1 kJ/mol, or -0.4598 eV/atom (298 K).", "Measured on IrS2 (Pnma): formation enthalpy -33 kcal/mol (298 K).", "Measured on IrS2 (Pnma): formation enthalpy -138 kJ/mol.", "Measured on IrS2 (Pnma): optical gap 0.9 eV (298 K).", "Measured on IrS2 (orthorhombic, Pnma): optical gap 0.9 eV (polycrystal, p-type).", "Measured on IrS2 (Pnma): optical gap 0.9 eV (300 K, direct).", "Measured on IrS2 (Pnma): volume 16.54 Å³/atom (diffraction)."], "structure": {"cell": {"a": 17.638, "b": 3.578, "c": 4.748, "beta": 90.24}, "sites": [["Ir", "2a", 0, 0, 0], ["Ir", "4i", 0.341, 0, 0.4924], ["S", "4i", 0.1211, 0, 0.7905], ["S", "4i", 0.2189, 0, 0.2628], ["S", "4i", 0.4572, 0, 0.7138]], "relaxed_in": "r²SCAN", "before_relaxation": {"source": "a calculated one from the Alexandria database", "space_group": "C2/m", "cell": {"a": 17.716, "b": 3.608, "c": 4.783, "beta": 90.51}, "sites": [["Ir", "2a", 0, 0, 0], ["Ir", "4i", 0.3411, 0, 0.4909], ["S", "4i", 0.1214, 0, 0.7908], ["S", "4i", 0.218, 0, 0.2651], ["S", "4i", 0.4575, 0, 0.7155]]}}, "notes_on_the_results": {"notes": ["DFT reaches this structure both by itself and after a learned potential has taken the relaxation's first steps. No distortion of lower symmetry was looked for, except any that an order of spins or orbitals brings, so the crystal may be unstable against one.", "Through its 6 S, Ir1 shares edges with 2 Ir, and corners with 8 Ir (Ir–S–Ir 120 to 123°). Through its 6 S, Ir2 shares edges with 4 Ir, and corners with 4 Ir (Ir–S–Ir 120 to 123°).", "The crystal lies 49 meV per atom above another structure of this formula, a measured one (COD 1538595) in space group Pnma. That structure has a formation energy of −0.520 eV per atom and 16.8 Å³ per atom, and is listed with 24 atoms in its primitive cell. On its own mesh of k-points, that structure's gap is 0.7 eV in r²SCAN (a full calculation, which looks between those k-points, may find it up to 1 eV narrower, or closed).", "No lower state came from starting with parallel spins."]}, "run_times": {"relaxation_and_ground_state": ["The learned potential PET-MAD, first guess at the structure, which DFT may not use (9 atoms): 23 s on 4 vCPUs (AMD EPYC).", "r²SCAN single point, 5 runs (9 atoms): from 9 s (200 k-points, light settings) to 22 s (200 k-points, spin-polarised, light settings) on 4 vCPUs (AMD EPYC), summing to 71 s.", "r²SCAN single point (9 atoms, 560 k-points): 8 s on 16 vCPUs (AMD EPYC).", "r²SCAN relaxation, 2 runs (9 atoms): 7 s (120 k-points, 5 steps) and 16 s (280 k-points, 10 steps) on 16 vCPUs (AMD EPYC).", "r²SCAN single point with band energies (9 atoms, 336 k-points, bands at 404 k-points): 12 s on 16 vCPUs (AMD EPYC).", "r²SCAN single point with density of states (9 atoms, 120 k-points, 960-point k-mesh for the density of states): 9 s on 16 vCPUs (AMD EPYC).", "r²SCAN+SOC single point with density of states (9 atoms, 120 k-points, 960-point k-mesh for the density of states): 24 s on 16 vCPUs (AMD EPYC).", "Together these used 27 vCPU-minutes."]}}